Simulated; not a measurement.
{"formula": "MgRhCuZn", "space_group": "Pmmm", "property": "relaxed structure and formation energy", "method": {"name": "r²SCAN", "program": "dft", "known_error": "On alloys and other crystals with few anions or none in our tests, it missed measured formation enthalpies by 0.05 eV per atom and volumes by 1.5% on average. Its competing phases and elements may have used any of our builds. Put on one zero, their energies agreed within 0.13 meV per atom in nine of ten, but about one magnetic run in fifty ended in another state."}, "notes": ["The hull is built from a list of measured and predicted phases of these elements, in the same method. Most of those were relaxed by a learned potential and then loosely by DFT, which in a few left the potential's cell as it was.", "In our tests the cohesive energies of 22 transition metals missed by 0.4 eV per atom on average, and a compound carries its elements' errors in proportion.", "The states at the Fermi level are averaged over about 0.1 eV.", "The formation energy is relative to hcp Mg, fcc Rh, fcc Cu and hcp Zn.", "Our list of phases has no other structure of this formula, so none was compared."], "values": {"formation_energy_eV_per_atom": -0.348, "energy_above_hull_meV_per_atom": 4, "cohesive_energy_eV_per_atom": 3.48, "band_gap_eV": 0.0, "states_at_fermi_level_per_eV_per_atom": 0.25, "unenhanced_sommerfeld_coefficient_mJ_per_K2_per_mol_of_atoms": 0.58, "density_g_per_cm3": 7.77, "volume_Å3_per_atom": 13.68, "magnetic_order": "none", "dimensions_of_bonding": 3, "is_polar": false, "nearest_neighbours_Å": {"Mg–Cu": 2.64, "Rh–Zn": 2.64}, "neighbours": {"Mg": "4 Cu at 2.64 Å, 4 Rh at 2.64 Å and 4 Zn at 2.79 Å [cuboctahedron]", "Rh": "4 Zn at 2.64 Å, 4 Mg at 2.64 Å and 4 Cu at 2.79 Å [cuboctahedron]", "Cu": "4 Mg at 2.64 Å, 4 Zn at 2.64 Å and 4 Rh at 2.79 Å [cuboctahedron]", "Zn": "4 Rh at 2.64 Å, 4 Cu at 2.64 Å and 4 Mg at 2.79 Å [cuboctahedron]"}, "shortest_distances_of_other_pairs_Å": {"Mg–Mg": 3.53, "Rh–Rh": 3.53, "Cu–Cu": 3.53, "Zn–Zn": 3.53}, "lowest_mixture_of_other_formulas": [{"formula": "RhCuZn2", "space_group": "P4/mmm", "share_of_atoms": 0.462, "formation_energy_eV_per_atom": -0.36, "structure_is_from": "OQMD"}, {"formula": "Mg3Rh2Cu", "space_group": "Cmmm", "share_of_atoms": 0.346, "formation_energy_eV_per_atom": -0.401, "structure_is_from": "Alexandria"}, {"formula": "MgCu2", "space_group": "Fd-3m", "share_of_atoms": 0.115, "formation_energy_eV_per_atom": -0.126, "structure_is_from": "the Materials Project"}, {"formula": "Mg2RhZn", "space_group": "Cmcm", "share_of_atoms": 0.077, "formation_energy_eV_per_atom": -0.423, "structure_is_from": "OQMD"}], "energy_above_that_mixture_meV_per_atom": 4}, "structure": {"cell": {"a": 3.526, "b": 3.937, "c": 3.942}, "sites": [["Mg", "1a", 0, 0, 0], ["Rh", "1d", 0.5, 0, 0.5], ["Cu", "1f", 0.5, 0.5, 0], ["Zn", "1g", 0, 0.5, 0.5]], "relaxed_in": "r²SCAN", "before_relaxation": {"source": "a calculated one from the Alexandria database", "space_group": "Pmmm", "cell": {"a": 3.582, "b": 3.97, "c": 4}, "sites": [["Mg", "1a", 0, 0, 0], ["Rh", "1d", 0.5, 0, 0.5], ["Cu", "1f", 0.5, 0.5, 0], ["Zn", "1g", 0, 0.5, 0.5]]}}, "notes_on_the_results": {"notes": ["DFT reaches this structure both by itself and after a learned potential has taken the relaxation's first steps. No distortion of lower symmetry was looked for, except any that an order of spins or orbitals brings, so the crystal may be unstable against one.", "No lower state came from starting with parallel or opposed spins.", "Its electrons could fill whole bands, but these overlap the next by at least 1.84 eV."]}, "run_times": {"relaxation_and_ground_state": ["The learned potential PET-MAD, first guess at the structure, which DFT may not use (4 atoms): 13 s on 4 vCPUs (AMD EPYC).", "r²SCAN single point, 13 runs: from 6 s (4 atoms, 588 k-points, light settings) to 17 s (8 atoms, 294 k-points, spin-polarised, light settings) on 4 vCPUs (AMD EPYC), summing to 2.3 min.", "r²SCAN relaxation, 3 runs (4 atoms): from 12 s (686 k-points, spin-polarised, 8 steps) to 18 s (3,744 k-points, 7 steps) on 16 vCPUs (AMD EPYC), summing to 43 s.", "r²SCAN relaxation, 2 runs (4 atoms, 5 steps): 9 s (250 k-points) and 11 s (672 k-points) on 4 vCPUs (AMD EPYC).", "r²SCAN single point with band energies (4 atoms, 784 k-points, bands at 608 k-points): 14 s on 4 vCPUs (AMD EPYC).", "Together these used 24 vCPU-minutes."]}}